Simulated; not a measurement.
{"formula": "RbCaBr3", "space_group": "Pnma", "property": "Seebeck coefficient against doping and temperature", "of": {"carriers": "electrons"}, "method": {"name": "Boltzmann equation at a constant relaxation time, on r²SCAN's bands with spin–orbit coupling and without rVV10", "program": "The DFT code and BoltzTraP2 26.3.1", "known_error": "In our only tests with gaps over 1 eV in r²SCAN, on three oxides and TiCoSb, whose gaps reach 2.2 eV, it fell short of all 14 measured coefficients, typically by a third. Our checks add no k-points between the lines that a note describes, so a value can occasionally be off by several times what they show, above all where many bands cross near an edge, as in a supercell."}, "notes": ["Each mass is that of one parabolic band with as many electrons and the same conductivity or Seebeck coefficient.", "The values without an axis are for grains of all orientations side by side.", "While one sign of carrier conducts, the coefficient depends on how the relaxation time changes with energy, and not on its length. The second set of values has scattering in proportion to the density of states, which in doped crystals missed measurements by more, nearly always falling short, and sometimes had the wrong sign.", "Doping only moves the Fermi level in the static crystal's bands, which is crude at 10²¹ per cm³. Phonon drag and polarons are left out, and whether the crystal can be so doped or so heated isn't calculated.", "The remaining notes are on the crystal's structure and ground state.", "The gap of a halide in r²SCAN+rVV10 is typically 25 to 35% too narrow, by our tests."], "caution": "Some of these results are doubtful; see the notes after them.", "values": {"net_doping_per_cm3": [1e+18, 1e+19, 1e+20, 1e+21], "seebeck_coefficient_microvolt_per_K": {"300 K": [-361, -174, -63, -74], "600 K": [-486, -296, -166, -115], "900 K": [-614, -420, -254, -139]}, "seebeck_coefficient_with_scattering_by_density_of_states_microvolt_per_K": {"300 K": [-315, -132, 17, -4], "600 K": [-402, -208, -35, 36], "900 K": [-481, -285, -101, 25]}, "seebeck_coefficient_by_axis_microvolt_per_K": {"a": {"300 K": [-364, -177, -55, -84], "600 K": [-484, -293, -162, -124], "900 K": [-614, -420, -255, -147]}, "b": {"300 K": [-360, -173, -76, -64], "600 K": [-494, -304, -177, -105], "900 K": [-620, -426, -258, -132]}, "c": {"300 K": [-359, -172, -57, -74], "600 K": [-479, -289, -159, -116], "900 K": [-607, -413, -248, -139]}}, "conductivity_over_relaxation_time_1e18_per_ohm_m_s": {"300 K": [0.076, 0.75, 5.3, 26], "600 K": [0.059, 0.57, 4.3, 24], "900 K": [0.038, 0.37, 3.2, 21]}, "conductivity_over_relaxation_time_by_axis_1e18_per_ohm_m_s": {"a": {"300 K": [0.083, 0.83, 5.8, 26], "600 K": [0.065, 0.63, 4.6, 25], "900 K": [0.041, 0.4, 3.5, 23]}, "b": {"300 K": [0.073, 0.72, 5.4, 30], "600 K": [0.058, 0.56, 4.4, 26], "900 K": [0.039, 0.38, 3.3, 22]}, "c": {"300 K": [0.072, 0.71, 4.7, 22], "600 K": [0.054, 0.52, 3.7, 20], "900 K": [0.033, 0.33, 2.8, 18]}}, "fermi_level_above_the_conduction_band_bottom_eV": {"300 K": [-0.04, 0.03, 0.18, 0.33], "600 K": [-0.15, -0.03, 0.12, 0.31], "900 K": [-0.32, -0.14, 0.05, 0.27]}, "conductivity_mass_in_electron_masses": {"300 K": [0.37, 0.38, 0.53, 1.1], "600 K": [0.48, 0.49, 0.66, 1.2], "900 K": [0.75, 0.76, 0.88, 1.3]}, "seebeck_mass_in_electron_masses": {"300 K": [0.36, 0.35, 0.46, 2.5], "600 K": [0.47, 0.49, 0.77, 2.1], "900 K": [0.85, 0.87, 1.1, 1.8]}, "highest_power_factor_over_relaxation_time_1e10_W_per_m_K2_s": {"300 K": 14, "600 K": 32, "900 K": 41}, "doping_at_that_power_factor_per_cm3": {"300 K": 9e+20, "600 K": 1e+21, "900 K": 1e+21}, "seebeck_coefficient_at_that_power_factor_microvolt_per_K": {"300 K": -76, "600 K": -115, "900 K": -142}, "with_a_coefficient_of_at_least_100_microvolt_per_K": {"highest_power_factor_over_relaxation_time_1e10_W_per_m_K2_s": {"300 K": 2.3}, "doping_at_that_power_factor_per_cm3": {"300 K": 2e+19}, "seebeck_coefficient_at_that_power_factor_microvolt_per_K": {"300 K": -144}}, "gap_of_these_bands_eV": 5.34}, "structure": {"cell": {"a": 8.028, "b": 11.119, "c": 7.648}, "sites": [["Rb", "4c", 0.0708, 0.25, 0.477], ["Ca", "4a", 0, 0, 0], ["Br", "4c", 0.4865, 0.25, 0.5843], ["Br", "8d", 0.1984, 0.5424, 0.6938]], "relaxed_in": "r²SCAN+rVV10", "starting_structure": "a calculated one from the Materials Cloud three-dimensional crystals database, as copied in the data set Massive Atomic Diversity"}, "ground_state": {"method": "r²SCAN+rVV10", "program": "dft", "energy_above_hull_meV_per_atom": 6, "magnetic_order": "none"}, "notes_on_the_results": {"notes": ["The bands have a gap of 5.34 eV, against a gap of 5.49 eV without spin–orbit coupling.", "Within 0.3 eV of their bottom, the conduction bands have minima at Γ (one valley), at the zone-boundary point k = (0.5, 0, 0.5) (one valley, 0.20 eV higher), at Γ (one valley, 0.23 eV higher) and at Γ (one valley, 0.25 eV higher). Here k is in the reciprocal axes of the conventional cell. Valleys with a barrier of under 15 meV between them count as one. Where two bands cross, the interpolation can make the crossing look like a valley.", "The sums count the calculated bands' states within 1.2 eV of the band edges, with BoltzTraP2's limit on the Fermi function's argument (fd._FD_XMAX) set to 60. For the second set, our script finds the mean squared velocity at each energy in bins of 0.005 meV, on up to eight randomly shifted k-meshes.", "BoltzTraP2 interpolated the bands from 167 k-points that symmetry leaves distinct, and misses further points near the edges by about 3 meV. The crystal's lattice planes lie up to 11.1 Å apart, so each k-point near a band edge was put on a line of 12 across the zone, at right angles to those planes. As a check, the sums were repeated with lines of half as many, and with a Fourier series that is smoother from one line to the next, each time with other random shifts. That changes the given tables of Seebeck coefficients and conductivities by 3% or less, with a coefficient's size taken as at least 86 μV/K and at most 500.", "The highest power factor is sought among the dopings of 10¹⁷ to 10²¹ per cm³ that give the coefficient the carriers' own sign, and leave the Fermi level within 0.5 eV of the gap. At 600 K it is still rising at one of those limits. At 300 K its coefficient is under 100 μV/K in size, so the carriers' own conduction of heat would leave a poor thermoelectric.", "The remaining notes are on the crystal's structure and ground state.", "The crystal lies 6 meV per atom above another structure of this formula, one built by analogy with a form of KCaBr₃, in space group Cmcm."]}, "run_times": {"this_property": ["r²SCAN single point (20 atoms, 18 k-points): 17 s on 4 vCPUs (AMD EPYC).", "r²SCAN single point (20 atoms, 72 k-points): 10 s on 16 vCPUs (AMD EPYC).", "r²SCAN single point with band energies, 2 runs (20 atoms, 18 k-points): 11 s (bands at 23 k-points) and 18 s (bands at 60 k-points) on 16 vCPUs (AMD EPYC).", "r²SCAN single point with band energies (20 atoms, 18 k-points, bands at 12 k-points): 26 s on 4 vCPUs (AMD EPYC).", "r²SCAN+SOC single point with band energies, 3 runs (20 atoms, 18 k-points): from 16 s (bands at 4 k-points) to 56 s (bands at 37 k-points) on 16 vCPUs (AMD EPYC), summing to 1.8 min.", "r²SCAN+SOC single point with band energies (20 atoms, 18 k-points, bands at 136 k-points): 10 min on 16 vCPUs (Intel Xeon).", "BoltzTraP2, band interpolation and Boltzmann transport, 3 runs (20 atoms, 33 bands): from 24 s to 30 s (both of those: 167 irreducible k-points) on 4 vCPUs (AMD EPYC), summing to 79 s.", "BoltzTraP2, band interpolation and search for valleys (20 atoms, 33 bands, 37 irreducible k-points): 2 s on 4 vCPUs (Intel Xeon).", "Together these used 3.5 vCPU-hours."]}}